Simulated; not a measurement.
{"formula": "MnCuSb2", "space_group": "Amm2", "property": "electric field gradients and quadrupole couplings", "method": {"name": "r²SCAN", "program": "dft", "known_error": "In our tests on 74 crystals, none a known magnet or with a U, 83 quadrupole couplings lay typically 10% from the measured ones, but small ones can be far off, and in four salts with nearly degenerate d orbitals Fe's Mössbauer splittings were mostly 1.6 to 3 times too large."}, "notes": ["The gradients are for atoms at rest. Vzz is the tensor's principal value of largest size. A coupling is the size of eQVzz/h, for the isotope's tabulated quadrupole moment Q (Stone, IAEA, INDC(NDS)-0833, 2021). A site's number counts its element's sites in the structure's order.", "Spin–orbit coupling is left out, which can move the gradients at and beside Sb. In our tests it moved some heavy elements' by next to nothing, and Bi's in Bi₂Se₃ by over half.", "The gradients are those of the magnetic state, whose order, uneven filling of the orbitals or slight distortion can give a site a gradient or an asymmetry that the structure's symmetry forbids. Where it makes a site's atoms differ, the largest is given. An NQR line leaves out the hyperfine field of that order, which would split it.", "The remaining notes are on the crystal's structure and ground state.", "r²SCAN can give a metal moments that are too large, or that the real one lacks, and can choose the wrong order."], "caution": "Some of these results are doubtful; see the notes after them.", "structure": {"cell": {"a": 4.019, "b": 3.832, "c": 10.111}, "sites": [["Mn", "2a", 0, 0, 0], ["Cu", "2b", 0.5, 0, 0.1702], ["Sb", "2a", 0, 0, 0.7183], ["Sb", "2b", 0.5, 0, 0.4397]], "relaxed_in": "r²SCAN", "starting_structure": "a calculated one from the Alexandria database"}, "values": {"sites": {"Mn": {"Vzz_1e21_V_per_m2": 1.11, "asymmetry": 0.36, "isotope": "55Mn", "quadrupole_coupling_size_MHz": 8.83, "highest_NQR_line_MHz": 2.58}, "Cu": {"Vzz_1e21_V_per_m2": -1.07, "asymmetry": 0.72, "Vzz_axis": "along a", "isotope": "63Cu", "quadrupole_coupling_size_MHz": 5.71, "highest_NQR_line_MHz": 3.09}, "Sb1": {"Vzz_1e21_V_per_m2": 6.82, "asymmetry": 0.98, "isotope": "121Sb", "quadrupole_coupling_size_MHz": 89.6, "highest_NQR_line_MHz": 23.8}, "Sb2": {"Vzz_1e21_V_per_m2": 18.9, "asymmetry": 0.35, "isotope": "121Sb", "quadrupole_coupling_size_MHz": 248, "highest_NQR_line_MHz": 72.7}}}, "ground_state": {"method": "r²SCAN", "program": "dft", "energy_above_hull_meV_per_atom": 150, "magnetic_order": "ferromagnetic"}, "notes_on_the_results": {"notes": ["By Löwdin's projections, Cu's d orbitals hold 9.73 electrons, and dxy + dx²−y² − (dxz + dyz)/2 − dz² is +0.01, with z along the axis of Vzz. These counts move charge from anions to cations, so they compare only between sites with like neighbours, and to about 0.03 electron. A positive imbalance makes Vzz more positive, but uneven p orbitals, which aren't counted, often outweigh it.", "At Mn, Sb1 and Sb2, a coarser mesh of k-points may change the gradient by up to a quarter, or by 0.04 × 10²¹ V/m² where it is small.", "Where the asymmetry is near 1, Vzz's sign and axis say little.", "The remaining notes are on the crystal's structure and ground state.", "Another structure of this formula, one built by analogy in space group P-3m1, lies 105 meV per atom below the crystal."]}, "run_times": {"this_property": ["r²SCAN single point with electric field gradients, 2 runs (4 atoms, spin-polarised): 2.2 min (5,040 k-points) and 3.0 min (12,800 k-points) on 16 vCPUs.", "r²SCAN single point (4 atoms, 3,024 k-points, spin-polarised): 1.7 min on 16 vCPUs (Intel Xeon).", "Together these used 1.8 vCPU-hours."]}}